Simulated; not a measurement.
{"formula": "Mn3CrO6", "space_group": "R-3", "property": "refractive index and optical absorption", "method": {"name": "r²SCAN+U by independent particles, moved to HSE06's gap, without excitons, local fields, phonons or spin–orbit coupling", "program": "dft", "known_error": "We have no test on magnets, and in our tests on 54 other crystals with direct gaps over 1.2 eV, it missed the refractive index measured below the gap by 3% on average."}, "notes": ["The onsets share the error of HSE06's gap. In our tests on 44 magnetic insulators of 3d metals, HSE06 missed the measured gap, mostly an edge of absorption, by 0.7 eV on average, and was usually too wide.", "Coordinates of k are in the reciprocal axes of the conventional cell.", "The remaining notes are on the crystal's structure and ground state.", "In our tests on oxides, the gap in r²SCAN with a U missed measured ones by 0.5 eV on average, and was about as often too wide as too narrow.", "r²SCAN+U can choose the wrong magnetic order, or give one to a crystal that really has none."], "caution": "Some of these results are doubtful; see the notes after them.", "structure": {"cell": {"a": 8.611, "c": 9.589}, "sites": [["Mn", "18f", 0.0376, 0.2796, 0.2011], ["Cr", "3a", 0, 0, 0], ["Cr", "3b", 0, 0, 0.5], ["O", "18f", 0.0028, 0.1983, 0.3929], ["O", "18f", 0.0035, 0.1804, 0.873]], "relaxed_in": "r²SCAN+U (U = 1.7 eV on Mn and 1 eV on Cr)", "starting_structure": "a calculated one from the Open Quantum Materials Database"}, "values": {"refractive_index_at_long_wavelengths": 2.5, "electronic_permittivity": 6.23, "refractive_index_at_589_nm": 2.93, "refractive_index_at_589_nm_by_polarisation": {"across c": 2.84, "along c": 3.12}, "birefringence_at_long_wavelengths": 0.029, "birefringence_at_589_nm": 0.288, "abbe_number": null, "onset_of_direct_absorption_at_1_per_μm_eV": 2.11, "onset_above_band_gap_eV": 0.01, "onset_of_direct_absorption_at_10_per_μm_eV": 2.45, "direct_absorption_at_589_nm_per_μm": 0.87, "efficiency_of_an_ideal_solar_cell_0.5_μm_thick_by_direct_absorption_percent": 20.0}, "ground_state": {"method": "r²SCAN+U", "program": "dft", "energy_above_hull_meV_per_atom": 67, "magnetic_order": "ferromagnetic"}, "notes_on_the_results": {"notes": ["Every transition is moved up by 1.40 eV, which makes the least direct gap 2.10 eV, as in HSE06. That is also its band gap.", "The transition across r²SCAN+U's least direct gap, at a point near k = (0.02, −0.01, 0.2), is weak: its Kane energy 2|p|²/m is 0.07 eV, as a mean over polarisations (0.00 across c and 0.21 along c). No transition at that point up to 3.0 eV higher has a mean Kane energy of 1 eV.", "Some polarisation reaches 1 per μm at 2.10 eV, and at 2.23 eV all of them do, a spread of 0.14 eV. By axis, it is first reached at 2.23 eV across c and 2.10 eV along c.", "Up to 9 eV, the mean ε₂, smoothed, has peaks of 5.9 at 3.3 eV, 5.5 at 4.0 eV and 5.6 at 7.2 eV.", "Light of 589 nm lies above the direct gap, so the index there is the real part of a complex one, which we haven't tested and which can change fast with the wavelength. The mean index rises by 0.2915 from 656 to 486 nm, for an Abbe number of 6.6, which doesn't count, since the crystal absorbs at or near those wavelengths.", "Sunlight (AM1.5G) offers 12.5 mA/cm² above the band gap of 2.10 eV, of which a film 500 nm thick on a mirror, with no reflection at its front, absorbs 12.1. With only the radiative loss of a perfect absorber with that gap, a film's efficiency would be 20.0%. That is as uncertain as the absorption near the edge.", "The shift exceeds the gap that it corrects, so the strength of the absorption near the edge is uncertain. Where that absorption is strong, the index is uncertain too, even at long wavelengths. In a magnet one shift for all transitions is crude, and those within an ion's own shell, which colour many such crystals, are missing.", "The remaining notes are on the crystal's structure and ground state.", "The crystal lies 67 meV per atom above another structure of this formula, one from our own calculations in space group Ia-3."]}, "run_times": {"this_property": ["HSE06 single point with band energies (20 atoms, 54 k-points, bands at 5 k-points, spin-polarised): 59 s on 16 vCPUs (AMD EPYC).", "r²SCAN+U single point with independent-particle optics, 2 runs (20 atoms, 196 k-points, spin-polarised): 34 s (1 k-point for the optics, 65 empty bands) and 31 min (90 empty bands) on 16 vCPUs (AMD EPYC).", "Together these used 8.7 vCPU-hours."]}}